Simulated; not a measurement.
{"formula": "WIrP", "space_group": "Pnma", "property": "optical response and colour of a metal", "method": {"name": "r²SCAN", "program": "dft", "known_error": "In our tests on 21 metals, its reflectance near 633 nm missed the measured one by 4 percentage points in the median, but by 19 to 28 in copper, TiN and AuAl₂, and in an earlier test by 38 in VN."}, "notes": ["The spectrum is that of independent particles, without local fields or spin–orbit coupling. The free electrons' damping isn't calculated, but taken as 0.1 eV. The transitions between bands are smeared by 0.1 eV, and their lifetimes, which would smooth peaks and dips, are left out.", "A reflectance is a flat surface's at normal incidence, and the colour is that of its mirror reflection in daylight. They and ε are means over polarisations. The film is free-standing and has that mean ε, and the sunlight is AM1.5G. The sphere is far smaller than the wavelength, and a value for a range is a mean over photon energy."], "caution": "Some of these results are doubtful; see the notes after them.", "values": {"unscreened_plasma_energy_of_free_electrons_eV": null, "polarisation_of_plasmon_and_onset": "none, as they are those of the mean ε", "lowest_plasmon_eV": null, "interband_onset_eV": null, "reflectance_percent": {"450 nm": 54, "550 nm": 54, "633 nm": 55, "650 nm": 55}, "permittivity_at_633_nm": {"ε1": 18, "ε2": 28}, "interband_ε2": {"0.5 eV": 11, "0.75 eV": 15, "1 eV": 23, "1.25 eV": 24, "1.5 eV": 28, "2 eV": 28, "3 eV": 20, "5 eV": 13}, "colour_CIELAB": {"L*": 79, "a*": 1, "b*": 1, "C*": 1}, "sunlight_absorbed_by_an_opaque_piece_percent": 46, "daylight_through_a_10_nm_film_percent": 15, "width_of_hyperbolic_range_eV": 0.0, "absorption_of_a_small_sphere_in_water_um2_per_um3": {"400 to 700 nm": 8.4, "700 to 1350 nm": 2.1}, "mean_interband_ε2_from_800_to_2500_nm": 21}, "structure": {"cell": {"a": 5.977, "b": 3.993, "c": 6.996}, "sites": [["W", "4c", 0.0368, 0.25, 0.1573], ["Ir", "4c", 0.1319, 0.25, 0.5784], ["P", "4c", 0.248, 0.25, 0.8836]], "relaxed_in": "r²SCAN", "starting_structure": "a guess, made by putting other elements into a known structure and scaling its cell"}, "ground_state": {"method": "r²SCAN", "program": "dft", "energy_above_hull_meV_per_atom": 189, "magnetic_order": "none"}, "notes_on_the_results": {"notes": ["In this method it is a semimetal, whose few free carriers depend on how the Fermi level is smeared. Their plasma energy comes out about 1.4 eV (1.0 along a, 1.7 along b and 1.2 along c), which is too rough to count as a value, and the plasmon gets none either.", "Up to 8 eV, the mean ε₂ of the transitions between bands has a local peak of 31 at 1.7 eV. It is already over 1 at 0.3 eV, the lowest energy that is looked at, so no onset is given.", "At 633 nm, depending on the polarisation, it reflects 53% along a, 56% along b and 57% along c, a contrast of 4 points.", "The absorption of a small sphere of it in water has no strong, clear peak between 0.5 and 5 eV, but rises to 36 μm² per μm³ by 5 eV. The sphere's plasmon needs ε₁ near −3.5 and a small ε₂.", "From 4.57 eV to 7.56 eV, ε₁ is negative for one polarisation and positive for another, and that is the widest of several such stretches. But to count as hyperbolic it has to be larger in size than ε₂ in both, and no such range is 0.05 eV wide. Within that stretch it comes nearest at 4.84 eV, where ε is 1.7 + 15i along a, 2.6 + 13i along b and −3.2 + 16i along c."]}, "run_times": {"this_property": ["r²SCAN single point with independent-particle optics (12 atoms, 360 k-points, 180-point k-mesh for the optics, 164 bands, k·p interpolation between the k-points): 2.1 min on 4 vCPUs (AMD EPYC)."]}}